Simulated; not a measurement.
{"formula": "YMoB4", "space_group": "Pbam", "property": "infrared spectrum", "method": {"name": "r²SCAN, from the harmonic vibrations at Γ and the Born charges", "program": "dft", "known_error": "In our tests of r²SCAN on 200 measured infrared and Raman lines of 41 crystals, half of the frequencies were within 1.6% and nine in ten within 7%, soft ones worst, but no intensity was compared with a measurement."}, "notes": ["By symmetry, the optical modes are 12Ag + 12B1g + 6B2g + 6B3g, seen in Raman spectra alone; 5B1u + 11B2u + 11B3u, seen in infrared spectra alone; and 6Au, seen in neither.", "Only a few kinds of bond are examined in naming a mode's motion, so it may also stretch others.", "The lines are at their harmonic, transverse frequencies. Stability away from Γ wasn't calculated. Intensities are areas, averaged over directions and for a mole of the formula as it's written. A relative one has the largest as 100, and is null where symmetry forbids the line. Brackets give the direction of the field that is absorbed. Only the main shares of the kinetic energy are given.", "The remaining notes are on the crystal's structure and ground state.", "In an intermetallic compound, boride, carbide or silicide of a transition metal, the gap in r²SCAN can be too wide as well as too narrow."], "structure": {"cell": {"a": 6.024, "b": 11.638, "c": 3.623}, "sites": [["Y", "4g", 0.1272, 0.1496, 0], ["Mo", "4g", 0.1285, 0.417, 0], ["B", "4h", 0.0241, 0.6933, 0.5], ["B", "4h", 0.1138, 0.5473, 0.5], ["B", "4h", 0.1339, 0.9682, 0.5], ["B", "4h", 0.2141, 0.8142, 0.5]], "relaxed_in": "r²SCAN", "starting_structure": "a measured one from the Crystallography Open Database"}, "values": {"infrared_active_lines": 27, "strongest_line_cm-1": 234, "its_intensity_km_per_mol": 363, "total_intensity_km_per_mol": 1472, "highest_polar_longitudinal_frequency_cm-1": 830, "lines": [{"frequency_cm-1": 130, "symmetry": "B2u (∥ b)", "relative_intensity": 0, "raman_active": false, "kinetic_energy": "Y 49%, Mo 43%"}, {"frequency_cm-1": 133, "symmetry": "Au", "relative_intensity": null, "raman_active": false, "kinetic_energy": "Mo 53%, Y 37%"}, {"frequency_cm-1": 155, "symmetry": "B2g", "relative_intensity": null, "raman_active": true, "kinetic_energy": "Y 90%"}, {"frequency_cm-1": 157, "symmetry": "Ag", "relative_intensity": null, "raman_active": true, "kinetic_energy": "Y 87%"}, {"frequency_cm-1": 181, "symmetry": "B3u (∥ a)", "relative_intensity": 16, "raman_active": false, "kinetic_energy": "Y 92%"}, {"frequency_cm-1": 182, "symmetry": "B3g", "relative_intensity": null, "raman_active": true, "kinetic_energy": "Y 100%"}, {"frequency_cm-1": 184, "symmetry": "B1g", "relative_intensity": null, "raman_active": true, "kinetic_energy": "Y 97%"}, {"frequency_cm-1": 194, "symmetry": "Au", "relative_intensity": null, "raman_active": false, "kinetic_energy": "Y 61%, Mo 36%"}, {"frequency_cm-1": 196, "symmetry": "Ag", "relative_intensity": null, "raman_active": true, "kinetic_energy": "Y 96%"}, {"frequency_cm-1": 198, "symmetry": "B3u (∥ a)", "relative_intensity": 8, "raman_active": false, "kinetic_energy": "Mo 84%"}, {"frequency_cm-1": 203, "symmetry": "B1u (∥ c)", "relative_intensity": 54, "raman_active": false, "kinetic_energy": "Y 57%, Mo 41%"}, {"frequency_cm-1": 207, "symmetry": "B1g", "relative_intensity": null, "raman_active": true, "kinetic_energy": "Y 94%"}, {"frequency_cm-1": 209, "symmetry": "B2u (∥ b)", "relative_intensity": 52, "raman_active": false, "kinetic_energy": "Y 53%, Mo 44%"}, {"frequency_cm-1": 234, "symmetry": "B3u (∥ a)", "relative_intensity": 100, "raman_active": false, "kinetic_energy": "Y 55%, Mo 42%"}, {"frequency_cm-1": 243, "symmetry": "B2u (∥ b)", "relative_intensity": 32, "raman_active": false, "kinetic_energy": "Y 54%, Mo 44%"}, {"frequency_cm-1": 248, "symmetry": "Ag", "relative_intensity": null, "raman_active": true, "kinetic_energy": "Mo 81%"}, {"frequency_cm-1": 248, "symmetry": "B2g", "relative_intensity": null, "raman_active": true, "kinetic_energy": "Mo 85%"}, {"frequency_cm-1": 252, "symmetry": "B1g", "relative_intensity": null, "raman_active": true, "kinetic_energy": "Mo 93%"}, {"frequency_cm-1": 253, "symmetry": "B3g", "relative_intensity": null, "raman_active": true, "kinetic_energy": "Mo 96%"}, {"frequency_cm-1": 328, "symmetry": "B1g", "relative_intensity": null, "raman_active": true, "kinetic_energy": "Mo 95%"}, {"frequency_cm-1": 332, "symmetry": "Ag", "relative_intensity": null, "raman_active": true, "kinetic_energy": "Mo 95%"}, {"frequency_cm-1": 378, "symmetry": "B3u (∥ a)", "relative_intensity": 0, "raman_active": false, "kinetic_energy": "B 83%"}, {"frequency_cm-1": 386, "symmetry": "Ag", "relative_intensity": null, "raman_active": true, "kinetic_energy": "B 89%"}, {"frequency_cm-1": 389, "symmetry": "B2u (∥ b)", "relative_intensity": 1, "raman_active": false, "kinetic_energy": "B 80%, Mo 17%"}, {"frequency_cm-1": 423, "symmetry": "B1u (∥ c)", "relative_intensity": 0, "raman_active": false, "kinetic_energy": "B 86%"}, {"frequency_cm-1": 423, "symmetry": "Au", "relative_intensity": null, "raman_active": false, "kinetic_energy": "B 96%"}, {"frequency_cm-1": 435, "symmetry": "B3u (∥ a)", "relative_intensity": 3, "raman_active": false, "kinetic_energy": "B 96%"}, {"frequency_cm-1": 448, "symmetry": "B2u (∥ b)", "relative_intensity": 29, "raman_active": false, "kinetic_energy": "B 90%"}, {"frequency_cm-1": 457, "symmetry": "B3g", "relative_intensity": null, "raman_active": true, "kinetic_energy": "B 100%"}, {"frequency_cm-1": 458, "symmetry": "B2g", "relative_intensity": null, "raman_active": true, "kinetic_energy": "B 90%"}, {"frequency_cm-1": 472, "symmetry": "B1u (∥ c)", "relative_intensity": 4, "raman_active": false, "kinetic_energy": "B 99%"}, {"frequency_cm-1": 475, "symmetry": "Au", "relative_intensity": null, "raman_active": false, "kinetic_energy": "B 98%"}, {"frequency_cm-1": 484, "symmetry": "B3u (∥ a)", "relative_intensity": 1, "raman_active": false, "kinetic_energy": "B 95%"}, {"frequency_cm-1": 520, "symmetry": "B1g", "relative_intensity": null, "raman_active": true, "kinetic_energy": "B 98%"}, {"frequency_cm-1": 531, "symmetry": "B2g", "relative_intensity": null, "raman_active": true, "kinetic_energy": "B 99%"}, {"frequency_cm-1": 533, "symmetry": "B3g", "relative_intensity": null, "raman_active": true, "kinetic_energy": "B 99%"}, {"frequency_cm-1": 538, "symmetry": "Ag", "relative_intensity": null, "raman_active": true, "kinetic_energy": "B 99%"}, {"frequency_cm-1": 540, "symmetry": "B2u (∥ b)", "relative_intensity": 7, "raman_active": false, "kinetic_energy": "B 99%"}, {"frequency_cm-1": 553, "symmetry": "B1g", "relative_intensity": null, "raman_active": true, "kinetic_energy": "B 99%"}, {"frequency_cm-1": 558, "symmetry": "B3u (∥ a)", "relative_intensity": 2, "raman_active": false, "kinetic_energy": "B 99%"}, {"frequency_cm-1": 561, "symmetry": "B1u (∥ c)", "relative_intensity": 53, "raman_active": false, "kinetic_energy": "B 99%"}, {"frequency_cm-1": 569, "symmetry": "B2g", "relative_intensity": null, "raman_active": true, "kinetic_energy": "B 99%"}, {"frequency_cm-1": 577, "symmetry": "Au", "relative_intensity": null, "raman_active": false, "kinetic_energy": "B 97%"}, {"frequency_cm-1": 580, "symmetry": "B3g", "relative_intensity": null, "raman_active": true, "kinetic_energy": "B 96%"}, {"frequency_cm-1": 598, "symmetry": "B2u (∥ b)", "relative_intensity": 0, "raman_active": false, "kinetic_energy": "B 100%", "motion": "stretches B–B"}, {"frequency_cm-1": 601, "symmetry": "Ag", "relative_intensity": null, "raman_active": true, "kinetic_energy": "B 100%", "motion": "stretches B–B"}, {"frequency_cm-1": 613, "symmetry": "B2u (∥ b)", "relative_intensity": 3, "raman_active": false, "kinetic_energy": "B 100%", "motion": "stretches B–B"}, {"frequency_cm-1": 614, "symmetry": "B1g", "relative_intensity": null, "raman_active": true, "kinetic_energy": "B 99%", "motion": "stretches B–B"}, {"frequency_cm-1": 618, "symmetry": "Au", "relative_intensity": null, "raman_active": false, "kinetic_energy": "B 96%"}, {"frequency_cm-1": 620, "symmetry": "B1u (∥ c)", "relative_intensity": 0, "raman_active": false, "kinetic_energy": "B 96%"}, {"frequency_cm-1": 625, "symmetry": "B2g", "relative_intensity": null, "raman_active": true, "kinetic_energy": "B 100%"}, {"frequency_cm-1": 626, "symmetry": "B3g", "relative_intensity": null, "raman_active": true, "kinetic_energy": "B 100%"}, {"frequency_cm-1": 631, "symmetry": "B3u (∥ a)", "relative_intensity": 5, "raman_active": false, "kinetic_energy": "B 99%", "motion": "stretches B–B"}, {"frequency_cm-1": 640, "symmetry": "B1g", "relative_intensity": null, "raman_active": true, "kinetic_energy": "B 99%", "motion": "stretches B–B"}, {"frequency_cm-1": 684, "symmetry": "B3u (∥ a)", "relative_intensity": 4, "raman_active": false, "kinetic_energy": "B 99%", "motion": "stretches B–B"}, {"frequency_cm-1": 697, "symmetry": "Ag", "relative_intensity": null, "raman_active": true, "kinetic_energy": "B 100%", "motion": "stretches B–B"}, {"frequency_cm-1": 698, "symmetry": "B2u (∥ b)", "relative_intensity": 2, "raman_active": false, "kinetic_energy": "B 100%", "motion": "stretches B–B"}, {"frequency_cm-1": 759, "symmetry": "Ag", "relative_intensity": null, "raman_active": true, "kinetic_energy": "B 100%", "motion": "stretches B–B"}, {"frequency_cm-1": 762, "symmetry": "B3u (∥ a)", "relative_intensity": 21, "raman_active": false, "kinetic_energy": "B 99%", "motion": "stretches B–B"}, {"frequency_cm-1": 774, "symmetry": "B1g", "relative_intensity": null, "raman_active": true, "kinetic_energy": "B 100%", "motion": "stretches B–B"}, {"frequency_cm-1": 779, "symmetry": "B2u (∥ b)", "relative_intensity": 3, "raman_active": false, "kinetic_energy": "B 100%", "motion": "stretches B–B"}, {"frequency_cm-1": 799, "symmetry": "Ag", "relative_intensity": null, "raman_active": true, "kinetic_energy": "B 100%", "motion": "stretches B–B"}, {"frequency_cm-1": 803, "symmetry": "B1g", "relative_intensity": null, "raman_active": true, "kinetic_energy": "B 100%", "motion": "stretches B–B"}, {"frequency_cm-1": 829, "symmetry": "Ag", "relative_intensity": null, "raman_active": true, "kinetic_energy": "B 100%", "motion": "stretches B–B"}, {"frequency_cm-1": 830, "symmetry": "B2u (∥ b)", "relative_intensity": 0, "raman_active": false, "kinetic_energy": "B 100%", "motion": "stretches B–B"}, {"frequency_cm-1": 830, "symmetry": "B3u (∥ a)", "relative_intensity": 0, "raman_active": false, "kinetic_energy": "B 100%", "motion": "stretches B–B"}, {"frequency_cm-1": 843, "symmetry": "B1g", "relative_intensity": null, "raman_active": true, "kinetic_energy": "B 100%", "motion": "stretches B–B"}, {"frequency_cm-1": 863, "symmetry": "Ag", "relative_intensity": null, "raman_active": true, "kinetic_energy": "B 100%", "motion": "stretches B–B"}, {"frequency_cm-1": 870, "symmetry": "B1g", "relative_intensity": null, "raman_active": true, "kinetic_energy": "B 100%", "motion": "stretches B–B"}]}, "ground_state": {"method": "r²SCAN", "program": "dft", "energy_above_hull_meV_per_atom": 0, "magnetic_order": "none"}, "notes_on_the_results": {"notes": ["The Born charges, as means over directions and each element's atoms, are 4.02 for Y, −3.39 for Mo and −0.16 for B. A line's dipole needn't follow from the mean Born charges, since their principal values run from 3.36 to 4.89 for Y, from −5.36 to −2.27 for Mo and from −1.54 to 0.69 for B."]}, "run_times": {"this_property": ["r²SCAN DFPT Γ-point phonons, permittivity and Born charges with their ground state (24 atoms, 162 k-points, 750-point k-mesh for the density and further k-points of its own for the field's response): 3.0 min on 16 vCPUs (AMD EPYC)."]}}